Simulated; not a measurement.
{"formula": "ScMnP", "space_group": "Pnma", "property": "a calculation that gave no result", "of": {"calculation": "magnetocrystalline anisotropy", "settings": {"functional": "r2SCAN", "self-consistent": false}}, "method": {"name": "magnetocrystalline anisotropy, for the crystal as relaxed in r²SCAN", "program": "dft"}, "notes": ["The remaining notes are on the crystal's structure and ground state.", "r²SCAN can give a metal moments that are too large, or that the real one lacks, and can choose the wrong order.", "r²SCAN's large moments on Mn made several metals' volumes over 5% too large in our tests."], "structure": {"cell": {"a": 6.549, "b": 3.723, "c": 7.543}, "sites": [["Sc", "4c", 0.0361, 0.25, 0.1731], ["Mn", "4c", 0.1327, 0.25, 0.5563], ["P", "4c", 0.2572, 0.25, 0.8688]], "relaxed_in": "r²SCAN", "starting_structure": "a calculated one from the Open Quantum Materials Database"}, "ground_state": {"method": "r²SCAN", "program": "dft", "energy_above_hull_meV_per_atom": 26, "magnetic_order": "ferromagnetic"}, "notes_on_the_results": {"notes": ["The anisotropy is not settled, since the spins' response to spin–orbit coupling comes out unstable. An unstable response may be the method's fault, or the calculated collinear order may be no minimum."]}, "run_times": {"this_calculation": ["r²SCAN single point with force-theorem magnetic anisotropy, stopped by an error, 3 runs (12 atoms, 250 k-points, spin-polarised): 27 to 80 s each on 16 vCPUs (AMD EPYC), summing to 2.5 min."]}}